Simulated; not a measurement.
{"formula": "Hg0.629Zn0.371Te", "space_group": "F-43m", "property": "random alloy", "of": {"alloy": "Hg1-xZnxTe", "x": 0.371}, "method": {"name": "r²SCAN+rVV10 on a special quasirandom cell of 70 atoms, at 0 K and without the entropy of mixing; the gap is HSE06's without spin–orbit coupling, self-consistent on one k-point, plus what a dense mesh adds in the end members, and with degenerate band edges averaged", "program": "The DFT code, and icet 4.0 for the arrangement", "known_error": "In our tests on 14 alloys of tetrahedral semiconductors, the gap (with spin–orbit coupling, where that was calculated) was on average 0.2 eV narrower than the measured one (mostly at low temperature); outside the nitrides the bowing was on average 0.1 eV off, and usually too small; and six alloys' interaction parameters lay on average 0.03 eV from those fitted to phase diagrams, usually above."}, "notes": ["The gap with spin–orbit coupling is HSE06's, less the 0.26 eV that the coupling takes from the end members' gaps in r²SCAN+rVV10, in proportion.", "HgTe's gap counts as negative, since its bands are inverted.", "The distances are means over each shared site's 4 nearest atoms.", "The formation energy is relative to solid Hg, hcp Zn and trigonal Te.", "Our list of phases has no other structure of this formula, so none was compared."], "structure": {"cell": {"a": 6.354}, "sites": [[{"Hg": 0.629, "Zn": 0.371}, "4a", 0, 0, 0], ["Te", "4c", 0.25, 0.25, 0.25]], "relaxed_in": "r²SCAN+rVV10", "starting_structure": "one between the relaxed HgTe and ZnTe, both begun in the structure of HgTe, which is a measured one from the Crystallography Open Database"}, "values": {"band_gap_eV": 0.72, "band_gap_with_spin_orbit_eV": 0.46, "gap_type": "direct", "valence_top_at": "Γ", "conduction_bottom_at": "Γ", "bowing_at_this_x_eV": 0.35, "end_members_gaps_in_this_structure_eV": {"HgTe": -0.09, "ZnTe": 2.32}, "mixing_energy_meV_per_atom": 8.0, "interaction_parameter_eV_per_shared_site": 0.068, "formation_energy_eV_per_atom": -0.292, "density_g_per_cm3": 7.2, "volume_Å3_per_atom": 32.06, "volume_above_vegards_law_percent": -0.3, "mean_nearest_neighbour_distances_Å": {"Hg–Te": 2.82, "Zn–Te": 2.65}}, "ground_state": {"method": "r²SCAN+rVV10", "program": "dft", "energy_above_hull_meV_per_atom": 8}, "notes_on_the_results": {"notes": ["The structure is the supercell's average, in HgTe's symmetry, and the atoms lie up to 0.31 Å from its sites. A learned potential took the relaxation's first steps, and DFT finished it."]}, "run_times": {"this_property": ["r²SCAN+rVV10 single point, 8 runs (2 atoms): from 4 s (9×9×9 k-mesh, light settings) to 38 s (9×9×9 k-mesh, spin-polarised, light settings) on 4 vCPUs (Intel Xeon), summing to 90 s.", "r²SCAN+rVV10 relaxation, 3 runs (2 atoms): from 5 s (6×6×6 k-mesh, 4 steps) to 98 s (11×11×11 k-mesh, 7 steps) on 4 vCPUs, summing to 1.9 min.", "r²SCAN+rVV10 relaxation (70 atoms, 2×2×2 k-mesh, 4 steps): 16 min on 16 vCPUs (Intel Xeon).", "r²SCAN+rVV10 single point with band energies, 7 runs (2 atoms): from 2 s (6×6×6 k-mesh, bands at 45 k-points) to 19 s (9×9×9 k-mesh, bands at 108 k-points) on 4 vCPUs, summing to 49 s.", "r²SCAN+rVV10 single point with band energies (70 atoms, 1 k-point, bands at 5 k-points): 3.3 min on 16 vCPUs (AMD EPYC).", "r²SCAN+rVV10 single point with density of states (2 atoms, 2,000 k-points): 17 s on 4 vCPUs (Intel Xeon).", "r²SCAN+rVV10+SOC single point with density of states (2 atoms, 2,000 k-points): 9 s on 16 vCPUs (Intel Xeon).", "r²SCAN+rVV10+SOC single point with band energies, 3 runs (2 atoms): from 12 s (35 k-points, bands at 5 k-points) to 50 s (2,000 k-points, bands at 8 k-points) on 4 vCPUs (Intel Xeon), summing to 76 s.", "The learned potential PET-MAD, first guess at the structure, which DFT may not use (2 atoms): 9 s on 4 vCPUs (Intel Xeon).", "The learned potential PET-MAD, relaxations of the shaken end members, with the choice of their supercell (70 atoms): 25 s on 4 vCPUs (Intel Xeon).", "HSE06 single point with band energies, 4 runs (2 atoms, bands at 5 k-points): from 8 s (35 k-points) to 25 s (6×6×6 k-mesh) on 16 vCPUs (AMD EPYC), summing to 58 s.", "icet and the learned potential PET-MAD, search for a special quasirandom structure, and its relaxation to start DFT from (70 atoms): 31 s on 4 vCPUs (Intel Xeon).", "HSE06 single point with unfolded bands (70 atoms, 1 k-point, bands at 2 k-points): 10 min on 32 vCPUs (AMD EPYC).", "Together these used 11 vCPU-hours.", "Of these, the runs added for a random alloy's supercell used 11 vCPU-hours.", "Its runs, timed or not, include those on its pure end members."]}}